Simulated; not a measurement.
{"formula": "Rb3Ce2PaS6", "space_group": "C2/m", "property": "Bader charges", "method": {"name": "r²SCAN+rVV10, with Bader's analysis of the density", "program": "our DFT code", "known_error": "In our tests on over 100 crystals, our DFT code's and VASP's mean charges of an element differed by 0.01 e in the median, and by about 0.3 e at most, in perchlorates, where our DFT code's match a calculation with all the electrons."}, "notes": ["A Bader charge is not an oxidation state: in a salt it's usually smaller, and in an alloy it also counts how the atoms share the space.", "Our own script averages the atoms' charges, and gives any maximum of the density on a bond between two like atoms of a non-metal or metalloid to those atoms.", "Electrons between the atoms, as in an electride, count as an atom's unless the density has a maximum there.", "The values leave out spin–orbit coupling.", "The remaining notes are on the crystal's structure and ground state.", "Few compounds of Pa have been made, so a missing competing phase is likelier than usual.", "r²SCAN leaves the 4f electron of trivalent Ce at the Fermi level, which can make an insulator a metal. A partly filled 4f shell has several states in r²SCAN, and a calculation can end in one that is up to 0.1 eV per atom above the lowest.", "A partly filled 5f shell has several states in r²SCAN, and a calculation can end in one that is up to 0.1 eV per atom above the lowest, with another gap and another ranking of the magnetic orders.", "r²SCAN puts the filled 5f levels of protactinium too high and the empty ones too low, which can close a gap, and then makes its magnetic order unreliable.", "r²SCAN+rVV10 can give a metal moments that are too large, or that the real one lacks, and can choose the wrong order."], "caution": "The crystal's structure or ground state is in some doubt; see the notes after the results.", "structure": {"cell": {"a": 7.265, "b": 12.576, "c": 7.997, "beta": 107.66}, "sites": [["Rb", "2a", 0, 0, 0], ["Rb", "4g", 0, 0.3309, 0], ["Ce", "4h", 0, 0.1674, 0.5], ["Pa", "2d", 0, 0.5, 0.5], ["S", "4i", 0.2433, 0, 0.6997], ["S", "8j", 0.2283, 0.3392, 0.7003]], "relaxed_in": "r²SCAN+rVV10", "starting_structure": "a calculated one from the Alexandria database"}, "values": {"mean_charges_e": {"Rb": 0.79, "Ce": 1.81, "Pa": 2.15, "S": -1.35}, "mean_basin_volumes_Å3": {"Rb": 27.9, "Ce": 21.3, "Pa": 21.3, "S": 33.4}}, "ground_state": {"method": "r²SCAN+rVV10", "program": "our DFT code", "energy_above_hull_meV_per_atom": 28, "magnetic_order": "ferromagnetic", "kind_of_order_is_decided_in_this_method": false}, "notes_on_the_results": {"notes": ["The remaining notes are on the crystal's structure and ground state.", "The ground state's moments on protactinium are the spins alone, without the orbital moments that spin–orbit coupling brings. The real moments on protactinium, and their order, may be quite different, or they may vanish.", "The magnetic order is undecided, since the states that were compared may fill their orbitals differently."]}, "run_times": {"this_property": ["Our DFT code, r²SCAN+rVV10 single point with Bader charges (12 atoms, 294 k-points, spin-polarised): 3.6 min on 16 vCPUs (AMD EPYC)."]}}